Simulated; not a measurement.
{"subject": "A step of wet etching: the Si–C bond of Si(OSiH₃)₃–CH₃, attacked in water by OH⁻, with 3 further water molecules", "context": "The cluster is a free molecule that stands for one site of a low-k organosilicate, with no lattice to hold it. The etchant is met in TMAH, KOH and ammonia baths. Clusters and etchants are crossed systematically, so this needn't be a workable etch, and one step's rate isn't a film's etch rate.", "cluster_smiles": "[SiH3]O[Si:1](O[SiH3])(O[SiH3])[CH3:2]", "etchant_smiles": "[OH-:3]", "numbered_atoms": "1 is the centre, 2 leaves it, and 3 or an atom like it attacks. Protons on N, O, S and halogens are free to move, so the names are of the starting forms.", "total_charge": -1, "method": {"search": "A learned potential (OrbMol-v2), with a correction for the solvent that we fitted to DFT, searched at random for the complexes, intermediates and saddles, with protons passing directly or by way of the other molecules. It kept only paths on which the named etchant breaks the named bond, though a water may bind the centre too, and which leave the cluster's other bonds whole. So an attack by another of the molecules, on another bond or on a capping group may be faster. Most of that search ran on a quicker network that we taught to copy the potential, which then refined the lowest. All structures are closed shells, so no path by way of radicals, or of the solid's own electrons and holes, was searched.", "structures_and_vibrations": "B3LYP-D4 in PySCF, in a C-PCM continuum of water with SMD's radii (but at least 2 Å for metals), then converged the lowest candidates, followed each saddle downhill to both its ends by relaxations in short steps, and gave the vibrations, by differences of its forces. Its basis is def2-SVP on H to F, and def2-TZVP on heavier atoms without the main groups' f functions, with diffuse functions on N, chalcogens and halogens. Every structure, vibration and energy here is from DFT or beyond. ", "energies": "Final energies are single points by PySCF, in the def2-TZVPD basis with density fitting, in SMD's continuum of water at 25 °C, with SMD18's radii for Br and I and at least 2 Å for each metal. Elements past Kr have def2's scalar-relativistic core potentials, and there is no other relativity, no spin–orbit coupling and no counterpoise correction. The second continuum is C-PCM, with 1.2 times the van der Waals radii (1.32 Å for H, and at least 2.4 Å for metals) and no surface tensions. The values in a vacuum are on the same structures. There most ions with two or more negative charges don't bind their last electrons, which only the basis holds in. CCSD(T) is a composite estimate of its basis limit in a vacuum, with ωB97M-V's solvation energy added: Hartree–Fock in quadruple zeta, MP2's correlation extrapolated from triple and quadruple zeta (both by PySCF), and Psi4's DLPNO-CCSD(T) less its local MP2 in triple zeta, with its normal cut-offs, but for a tight one on pairs and looser ones on triples. The bases are jun-cc-pV(n+d)Z for H, B to F and Al to Cl, cc-pwCVnZ for the d block, and aug-cc-pwCVnZ less its highest diffuse shell for the heavier p block, with core potentials from Cu on. The d block's outer cores and the heavier p block's d shells are correlated, and other cores are frozen. On 14 small reactions of ours, the local approximation was 0.014 eV (0.6% of their mean size) from canonical CCSD(T) on average, and at most 0.04 eV (3%), and bound every complex a little too weakly.", "charges_and_bond_orders": "Charges, Wiberg's bond orders (both in intrinsic atomic orbitals) and frontier levels are ωB97M-V's in SMD. Atoms are numbered by their lines in that point's own structure, and angles are in degrees.", "free_energies": "A free energy adds to each method's energy the zero-point and thermal terms of a rigid rotor and harmonic oscillator, with Grimme's free-rotor entropy for soft modes, at 1 mol/L. Each state is the lowest arrangement that was found for it, with no symmetry number or entropy of conformers, so values are for one bond. Changes of conformer and of hydrogen bonds, the moves of protons away from an intermediate's centre or within the reactants' and products' complexes, and a metal's uptake of water are all taken to be fast.", "barriers_and_rates": "The barrier is the largest rise in free energy along the path, from the separate reactants, their complex, or any intermediate that is reached before that rise's top. B3LYP-D4, with estimated thermal terms, judges which minima off the path are so reached. But where such a minimum seemed deep enough to raise the barrier, and its way in lay within about 30 kJ/mol of that top, ωB97M-V at 25 °C settles it for all methods. Every method's barrier is along the path that is lowest by ωB97M-V, which needn't be its own lowest. Rates are Eyring's, with no tunnelling or recrossing. The continuum is that of pure water at 25 °C at every temperature, which is a rough stand-in for a hot or concentrated bath, and its own entropy is counted in the energy. Bringing molecules together costs a gas's entropy here, so a barrier from the separate reactants probably grows too fast with temperature, by roughly 15 kJ/mol in 100 K, and these rates give no reliable activation energy."}, "known_errors": "These calculations missed their check against measurements, in every method. On 31 measured rates of molecules in water, ωB97M-V's barriers are 13 kJ/mol (17%) off on average, which is over a hundredfold in rate. It orders 49 of 53 clearly different pairs of molecules' rates rightly, but its differences are about as far off as the measured ones are large. Against 19 etch rates of Si, Ge and their compounds, each taken as one site's barrier, it's 27 kJ/mol (30%) off, and orders only 16 of 21 clear pairs rightly, so it doesn't predict selectivities. Its 22 activation energies are 30 kJ/mol (51%) too low on average. No molecule tested an oxidation, fluoride's attack on Si, or any bond of Si or Ge but Si–O, and nothing tested HfO₂, ZrO₂, a low-k film or any III–V compound but AlN. Water's own path also runs in such a bath, so a barrier above water's doesn't mean that this etchant slows the step. In our own tests, three new searches in place of the one, with an earlier and less thorough way of following them up, moved 102 barriers by 4 kJ/mol (6%) on average, 13 of them by over 10, and by at most 26. Converging and vibrating the structures again in a triple-zeta basis on every atom moved 21 smaller cases' barriers by 1.2 kJ/mol (1.4%) on average, and by at most 4. The forces leave out the grid's response. Adding it, on a finer grid, moved 34 structures' free energies by 0.3 kJ/mol on average (0.4% of a typical barrier), and by at most 3.", "separate_reactants": {"about": "The zero of every level is the cluster alone at 1 mol/L, and the etchant together with its waters at 1 mol/L, each in the continuum.", "cluster": {"centre": "Si2", "centre's_charge": 1.84, "centre's_neighbours": [{"atoms": "Si2–C1", "group": "CH₃, which leaves", "length_ang": 1.834, "bond_order": 0.82, "charge": -0.93}, {"atoms": "Si2–O3", "group": "O(Si)", "length_ang": 1.637, "bond_order": 0.72, "charge": -1.01, "hydrogen_bonds_accepted": 0, "angle_from_the_leaving_atom": 111}, {"atoms": "Si2–O5", "group": "O(Si)", "length_ang": 1.637, "bond_order": 0.72, "charge": -1.01, "hydrogen_bonds_accepted": 0, "angle_from_the_leaving_atom": 111}, {"atoms": "Si2–O7", "group": "O(Si)", "length_ang": 1.637, "bond_order": 0.72, "charge": -1.01, "hydrogen_bonds_accepted": 0, "angle_from_the_leaving_atom": 111}], "highest_filled_eV": -10.901, "lowest_empty_eV": 0.839}, "etchant_with_its_waters": {"molecules": "OH⁻ + 3 H₂O", "highest_filled_eV": -9.85}}, "mechanism": "associative: the centre takes a new group, and the bond breaks afterwards", "lowest_path_found": [{"point": "the reactants' complex", "molecules": "Si₄CH₁₂O₃ + OH⁻ + 3 H₂O", "free_energy_at_25_C_kJ_per_mol": {"ωB97M-V": 38.1, "PBE0-D3(BJ)": 38.2, "r²SCAN-D4": 36.6, "LC-ωPBE-D3(BJ)": 40.1, "CCSD(T)": 41.7, "ωB97M-V in C-PCM": 46.2}, "energy_without_thermal_terms_by_ωB97M-V_kJ_per_mol": -28.4, "centre": "Si3", "centre's_charge": 1.82, "centre's_neighbours": [{"atoms": "Si3–C8", "group": "CH₃, which leaves", "length_ang": 1.832, "bond_order": 0.83, "charge": -0.93}, {"atoms": "Si3–O2", "group": "O(Si)", "length_ang": 1.644, "bond_order": 0.71, "charge": -1.0, "hydrogen_bonds_accepted": 1, "angle_from_the_leaving_atom": 110}, {"atoms": "Si3–O4", "group": "O(Si)", "length_ang": 1.63, "bond_order": 0.74, "charge": -1.0, "hydrogen_bonds_accepted": 0, "angle_from_the_leaving_atom": 111}, {"atoms": "Si3–O6", "group": "O(Si)", "length_ang": 1.644, "bond_order": 0.71, "charge": -1.0, "hydrogen_bonds_accepted": 1, "angle_from_the_leaving_atom": 111}]}, {"point": "saddle 1", "what": "Between the two ends of its descents, Si3–O11 forms.", "unstable_mode_per_cm": "136i", "that_mode_mostly_changes": ["Si3–O11"], "free_energy_at_25_C_kJ_per_mol": {"ωB97M-V": 59.6, "PBE0-D3(BJ)": 68.0, "r²SCAN-D4": 57.8, "LC-ωPBE-D3(BJ)": 69.3, "CCSD(T)": 68.0, "ωB97M-V in C-PCM": 59.1}, "energy_without_thermal_terms_by_ωB97M-V_kJ_per_mol": -16.1, "centre": "Si3", "centre's_charge": 1.79, "centre's_neighbours": [{"atoms": "Si3–C8", "group": "CH₃, which leaves", "length_ang": 1.853, "bond_order": 0.81, "charge": -0.91}, {"atoms": "Si3–O2", "group": "O(Si)", "length_ang": 1.647, "bond_order": 0.71, "charge": -1.0, "hydrogen_bonds_accepted": 0, "angle_from_the_leaving_atom": 118}, {"atoms": "Si3–O4", "group": "O(Si)", "length_ang": 1.692, "bond_order": 0.63, "charge": -1.03, "hydrogen_bonds_accepted": 0, "angle_from_the_leaving_atom": 100}, {"atoms": "Si3–O6", "group": "O(Si)", "length_ang": 1.646, "bond_order": 0.7, "charge": -1.0, "hydrogen_bonds_accepted": 0, "angle_from_the_leaving_atom": 119}, {"atoms": "Si3–O11", "group": "OH", "length_ang": 2.469, "bond_order": 0.17, "charge": -0.89, "hydrogen_bonds_accepted": 2, "angle_from_the_leaving_atom": 83}], "other_imaginary_modes_counted_as_real_per_cm": ["7i"]}, {"point": "intermediate 1", "what": "an adduct", "molecules": "Si₄CH₁₃O₄⁻ + 3 H₂O", "free_energy_at_25_C_kJ_per_mol": {"ωB97M-V": 21.1, "PBE0-D3(BJ)": 31.0, "r²SCAN-D4": 23.6, "LC-ωPBE-D3(BJ)": 30.2, "CCSD(T)": 25.6, "ωB97M-V in C-PCM": 17.8}, "energy_without_thermal_terms_by_ωB97M-V_kJ_per_mol": -63.1, "centre": "Si3", "centre's_charge": 1.76, "centre's_neighbours": [{"atoms": "Si3–C8", "group": "CH₃, which leaves", "length_ang": 1.877, "bond_order": 0.76, "charge": -0.91}, {"atoms": "Si3–O2", "group": "O(Si)", "length_ang": 1.696, "bond_order": 0.64, "charge": -1.0, "hydrogen_bonds_accepted": 0, "angle_from_the_leaving_atom": 118}, {"atoms": "Si3–O4", "group": "O(Si)", "length_ang": 1.835, "bond_order": 0.48, "charge": -1.01, "hydrogen_bonds_accepted": 1, "angle_from_the_leaving_atom": 94}, {"atoms": "Si3–O6", "group": "O(Si)", "length_ang": 1.785, "bond_order": 0.52, "charge": -1.03, "hydrogen_bonds_accepted": 0, "angle_from_the_leaving_atom": 92}, {"atoms": "Si3–O9", "group": "OH", "length_ang": 1.706, "bond_order": 0.67, "charge": -0.87, "hydrogen_bonds_accepted": 1, "angle_from_the_leaving_atom": 121}]}, {"point": "saddle 2", "what": "Between the two ends of its descents, Si3–C8 breaks and H25 moves from O9 to C8.", "unstable_mode_per_cm": "713i", "that_mode_mostly_changes": ["C8–H25", "O9–H25"], "free_energy_at_25_C_kJ_per_mol": {"ωB97M-V": 133.7, "PBE0-D3(BJ)": 141.9, "r²SCAN-D4": 130.5, "LC-ωPBE-D3(BJ)": 149.8, "CCSD(T)": 139.7, "ωB97M-V in C-PCM": 132.0}, "energy_without_thermal_terms_by_ωB97M-V_kJ_per_mol": 61.7, "centre": "Si3", "centre's_charge": 1.86, "centre's_neighbours": [{"atoms": "Si3–C8", "group": "CH₃, which leaves", "length_ang": 2.581, "bond_order": 0.23, "charge": -1.02}, {"atoms": "Si3–O2", "group": "O(Si)", "length_ang": 1.642, "bond_order": 0.7, "charge": -1.0, "hydrogen_bonds_accepted": 0, "angle_from_the_leaving_atom": 85}, {"atoms": "Si3–O4", "group": "O(Si)", "length_ang": 1.695, "bond_order": 0.62, "charge": -1.01, "hydrogen_bonds_accepted": 1, "angle_from_the_leaving_atom": 173}, {"atoms": "Si3–O6", "group": "O(Si)", "length_ang": 1.639, "bond_order": 0.71, "charge": -1.0, "hydrogen_bonds_accepted": 0, "angle_from_the_leaving_atom": 87}, {"atoms": "Si3–O9", "group": "OH", "length_ang": 1.659, "bond_order": 0.72, "charge": -0.92, "hydrogen_bonds_accepted": 2, "angle_from_the_leaving_atom": 74}], "other_changing_bonds": [{"atoms": "C8–H25", "length_ang": 1.675, "bond_order": 0.21}, {"atoms": "O9–H25", "length_ang": 1.062, "bond_order": 0.59}]}, {"point": "the products' complex", "molecules": "Si₄H₉O₄⁻ + CH₄ + 3 H₂O", "free_energy_at_25_C_kJ_per_mol": {"ωB97M-V": -104.8, "PBE0-D3(BJ)": -95.5, "r²SCAN-D4": -107.0, "LC-ωPBE-D3(BJ)": -98.8, "CCSD(T)": -106.7, "ωB97M-V in C-PCM": -103.9}, "energy_without_thermal_terms_by_ωB97M-V_kJ_per_mol": -161.8, "centre": "Si3", "centre's_charge": 1.88, "centre's_neighbours": [{"atoms": "Si3–C8", "group": "CH₄, which leaves", "length_ang": 3.882, "bond_order": 0, "charge": -0.66}, {"atoms": "Si3–O2", "group": "O(Si)", "length_ang": 1.642, "bond_order": 0.69, "charge": -1.02, "hydrogen_bonds_accepted": 0}, {"atoms": "Si3–O4", "group": "O(Si)", "length_ang": 1.65, "bond_order": 0.68, "charge": -1.02, "hydrogen_bonds_accepted": 0}, {"atoms": "Si3–O6", "group": "O(Si)", "length_ang": 1.644, "bond_order": 0.68, "charge": -1.02, "hydrogen_bonds_accepted": 0}, {"atoms": "Si3–O9", "group": "O", "length_ang": 1.58, "bond_order": 0.95, "charge": -1.04, "hydrogen_bonds_accepted": 3}]}], "barrier": {"at_25_C_kJ_per_mol": {"ωB97M-V": 133.7, "PBE0-D3(BJ)": 141.9, "r²SCAN-D4": 130.5, "LC-ωPBE-D3(BJ)": 149.8, "CCSD(T)": 139.7, "ωB97M-V in C-PCM": 132.0}, "range_over_the_methods_kJ_per_mol": 19.3, "that_range_as_percent_of_ωB97M-V's_barrier": 14, "by_ωB97M-V_it_runs": "from the separate reactants to saddle 2", "its_parts_by_ωB97M-V_kJ_per_mol": {"energy_in_a_vacuum": -21.2, "the_continuum": 83.0, "zero_point_energy": 9.6, "thermal_enthalpy": -4.0, "minus_T_times_entropy": 66.4}, "the_same_rise_by_the_structures'_B3LYP-D4_kJ_per_mol": 164.4}, "rates": [{"celsius": 25, "barrier_by_ωB97M-V_kJ_per_mol": 133.7, "log10_of_the_rate_per_second_with_1_mol_per_L_of_etchant": {"ωB97M-V": -10.6, "PBE0-D3(BJ)": -12.1, "r²SCAN-D4": -10.1, "LC-ωPBE-D3(BJ)": -13.4, "CCSD(T)": -11.7, "ωB97M-V in C-PCM": -10.3}, "log10_of_the_dilute_rate_constant_from_the_separate_reactants_by_ωB97M-V_L_per_mol_s": -10.6}, {"celsius": 80, "barrier_by_ωB97M-V_kJ_per_mol": 144.9, "log10_of_the_rate_per_second_with_1_mol_per_L_of_etchant": {"ωB97M-V": -8.6, "PBE0-D3(BJ)": -9.8, "r²SCAN-D4": -8.1, "LC-ωPBE-D3(BJ)": -10.9, "CCSD(T)": -9.4, "ωB97M-V in C-PCM": -8.3}}], "net_reaction": {"about": "That bond's reaction with the neutral reagent, between separate molecules in the continuum with no explicit water, each at 1 mol/L but for water, which is pure. Against eight measured equilibria, ωB97M-V's net reactions are 28 kJ/mol (109%) too favourable for the four in which HF replaces a borate's OH, and 6 (47%) off on average for the rest.", "smiles": "C[Si](O[SiH3])(O[SiH3])O[SiH3] + O >> C + O[Si](O[SiH3])(O[SiH3])O[SiH3]", "free_energy_at_25_C_kJ_per_mol": {"ωB97M-V": -94.9, "PBE0-D3(BJ)": -88.9, "r²SCAN-D4": -99.1, "LC-ωPBE-D3(BJ)": -89.6, "CCSD(T)": -96.8, "ωB97M-V in C-PCM": -103.2}, "energy_without_thermal_terms_by_ωB97M-V_kJ_per_mol": -84.5}, "starts_in_the_search": 7477, "doubts": ["Some of these results are doubtful; see the notes after them."], "series": ["Si–CH₃, with OH or OSiH₃ on the centre, in which what changes is the number of OSiH₃ groups on the centre", "Si(OSiH₃)₃–CH₃ with each etchant"], "structures_ang": {"the separate cluster": ["C -0.436 2.514 -1.015", "Si -0.142 0.832 -0.345", "O -1.552 0.116 0.077", "Si -2.288 -0.923 1.121", "O 0.814 0.897 0.982", "Si 1.932 0.108 1.898", "O 0.594 -0.116 -1.459", "Si 0.783 -1.652 -2.021", "H 0.515 2.979 -1.320", "H -0.908 3.155 -0.255", "H -1.099 2.469 -1.893", "H -1.984 -0.538 2.520", "H -1.806 -2.304 0.877", "H -3.748 -0.852 0.884", "H 2.375 1.025 2.972", "H 1.325 -1.108 2.493", "H 3.090 -0.284 1.059", "H -0.543 -2.267 -2.273", "H 1.557 -1.586 -3.281", "H 1.519 -2.465 -1.022"], "the reactants' complex": ["Si -2.456 0.891 0.836", "O -0.924 1.037 0.230", "Si 0.658 0.815 0.619", "O 0.861 1.230 2.182", "Si 0.579 1.091 3.795", "O 0.998 -0.786 0.462", "Si 0.676 -2.234 1.199", "C 1.733 1.811 -0.480", "O -0.111 -0.824 -3.340", "O -1.182 1.486 -2.721", "O -1.604 -2.318 -1.812", "O 2.210 -1.312 -2.230", "H -3.088 -0.319 0.260", "H -2.397 0.769 2.312", "H -3.227 2.094 0.451", "H -0.372 2.146 4.220", "H 1.863 1.256 4.514", "H 0.005 -0.244 4.090", "H 1.497 -2.349 2.428", "H 1.027 -3.314 0.254", "H -0.760 -2.301 1.561", "H 1.511 2.883 -0.360", "H 1.574 1.538 -1.534", "H 2.793 1.644 -0.233", "H -0.199 -1.068 -4.272", "H -0.771 0.601 -2.998", "H -1.089 1.490 -1.755", "H -2.099 -1.697 -1.259", "H -1.036 -1.733 -2.421", "H 1.331 -1.133 -2.704", "H 1.998 -1.149 -1.296"], "saddle 1": ["Si 1.342 -2.291 -1.382", "O 1.650 -0.743 -0.930", "Si 0.850 0.615 -0.452", "O 2.155 1.473 0.198", "Si 3.607 1.059 0.825", "O -0.063 0.412 0.902", "Si -0.224 0.825 2.474", "C 0.287 1.802 -1.759", "O -3.697 -0.401 1.499", "O -2.135 -2.418 0.385", "O -1.090 -0.704 -1.222", "O -2.944 1.035 -0.762", "H 0.594 -3.047 -0.353", "H 0.665 -2.389 -2.697", "H 2.678 -2.928 -1.525", "H 4.133 2.218 1.588", "H 3.499 -0.105 1.744", "H 4.580 0.717 -0.246", "H -0.721 -0.352 3.227", "H -1.196 1.938 2.611", "H 1.074 1.252 3.056", "H -0.370 2.562 -1.305", "H -0.262 1.322 -2.578", "H 1.163 2.327 -2.170", "H -3.163 -1.187 1.241", "H -1.686 -1.778 -0.284", "H -1.409 -2.796 0.901", "H -1.121 -0.901 -2.168", "H -2.185 0.372 -0.969", "H -3.502 0.226 0.765", "H -2.507 1.886 -0.612"], "intermediate 1": ["Si -2.765 0.758 -2.081", "O -1.489 -0.123 -1.552", "Si -0.388 0.121 -0.285", "O 0.242 -1.568 -0.630", "Si -0.306 -2.619 -1.752", "O -0.936 1.812 -0.115", "Si -0.380 3.274 -0.542", "C -0.936 -0.302 1.460", "O 1.187 0.701 -0.591", "O 2.508 1.616 1.710", "O 2.220 -0.724 3.228", "O 1.962 -2.506 1.179", "H -3.444 -0.063 -3.118", "H -2.363 2.041 -2.712", "H -3.745 1.040 -1.002", "H -1.726 -3.019 -1.557", "H -0.143 -2.144 -3.152", "H 0.512 -3.859 -1.622", "H -1.496 4.256 -0.450", "H 0.137 3.326 -1.938", "H 0.708 3.759 0.351", "H -2.018 -0.106 1.552", "H -0.436 0.361 2.184", "H -0.748 -1.344 1.751", "H 1.784 -0.020 -0.841", "H 2.419 0.819 2.279", "H 2.034 1.367 0.886", "H 1.355 -0.694 3.663", "H 2.110 -1.382 2.494", "H 2.807 -2.618 0.719", "H 1.332 -2.158 0.487"], "saddle 2": ["Si 1.802 -0.781 -2.868", "O 1.448 -0.046 -1.445", "Si 0.438 -0.032 -0.150", "O 0.478 1.637 0.141", "Si 1.047 2.878 -0.776", "O 1.111 -0.535 1.258", "Si 1.116 -1.773 2.335", "C 0.064 -2.529 -0.684", "O -1.197 -0.224 -0.352", "O -1.456 2.456 2.031", "O -2.748 2.101 -0.663", "O -2.625 -0.111 2.030", "H 0.571 -1.103 -3.628", "H 2.617 0.177 -3.656", "H 2.593 -2.015 -2.653", "H 0.512 2.831 -2.159", "H 0.599 4.136 -0.130", "H 2.530 2.874 -0.837", "H 1.981 -2.885 1.876", "H 1.665 -1.238 3.605", "H -0.256 -2.276 2.582", "H 1.139 -2.758 -0.578", "H -0.461 -3.213 0.013", "H -0.215 -2.848 -1.707", "H -1.008 -1.250 -0.550", "H -0.710 2.209 1.443", "H -1.899 1.597 2.202", "H -2.249 1.255 -0.678", "H -2.495 2.476 0.201", "H -2.146 -0.231 1.176", "H -2.246 -0.778 2.621"], "the products' complex": ["Si -0.750 2.773 1.201", "O -1.000 1.389 0.358", "Si -0.340 0.269 -0.645", "O -0.611 0.793 -2.186", "Si -0.009 1.830 -3.308", "O 1.284 0.374 -0.413", "Si 2.761 -0.325 -0.509", "C 0.574 -0.312 3.083", "O -0.948 -1.172 -0.418", "O -2.676 -1.538 1.574", "O 0.609 -3.233 0.210", "O -2.207 -2.349 -2.448", "H -1.479 2.686 2.488", "H 0.695 2.978 1.464", "H -1.269 3.929 0.427", "H 1.403 1.493 -3.619", "H -0.069 3.228 -2.810", "H -0.829 1.708 -4.535", "H 2.820 -1.279 -1.644", "H 3.078 -1.042 0.749", "H 3.765 0.746 -0.721", "H 0.935 -0.680 4.054", "H 1.232 0.491 2.724", "H 0.574 -1.133 2.353", "H -2.021 -1.380 0.835", "H -2.216 -1.239 2.371", "H -0.449 0.075 3.194", "H 0.987 -3.022 1.076", "H 0.040 -2.443 -0.014", "H -2.155 -1.730 -3.190", "H -1.730 -1.885 -1.701"]}, "notes_on_the_results": {"doubts": ["The structures' own method gives a barrier 31 kJ/mol higher, so ωB97M-V's own saddle may lie elsewhere."]}, "run_times": ["search by a learned potential (OrbMol-v2) plus a model of solvation (31 atoms): 972 s on 32 vCPUs (AMD EPYC).", "convergence of saddles, with the descents to their ends, by B3LYP-D4 in C-PCM water, in PySCF, 2 runs (31 atoms): 960 to 1,247 s each on 16 vCPUs (AMD EPYC).", "relaxation of the lowest candidates by B3LYP-D4 in C-PCM water, in PySCF, 3 runs (31 atoms): 488 to 911 s each on 16 vCPUs (AMD EPYC).", "vibrations by B3LYP-D4 in C-PCM water, in PySCF, 5 runs (31 atoms): 837 to 1,332 s each on 32 vCPUs (AMD EPYC, Intel Xeon).", "search by a learned potential (OrbMol-v2) plus a model of solvation, 3 runs (11 to 20 atoms): 213 to 353 s each on 16 vCPUs (AMD EPYC).", "relaxation of the lowest candidates by B3LYP-D4 in C-PCM water, in PySCF, 2 runs (18 to 20 atoms): 205 to 395 s each on 8 vCPUs (AMD EPYC).", "vibrations by B3LYP-D4 in C-PCM water, in PySCF, 2 runs (18 to 20 atoms): 315 to 328 s each on 16 vCPUs (AMD EPYC).", "relaxation of the lowest candidates by B3LYP-D4 in C-PCM water, in PySCF, 3 runs (3 to 11 atoms): 17 to 108 s each on 4 vCPUs (AMD EPYC).", "vibrations by B3LYP-D4 in C-PCM water, in PySCF, 3 runs (3 to 11 atoms): 7 to 101 s each on 4 vCPUs (AMD EPYC).", "search by a learned potential (OrbMol-v2) plus a model of solvation, 2 runs (3 to 5 atoms): 10 to 12 s each on 4 vCPUs (AMD EPYC).", "def2-TZVPD single points in PySCF, in four functionals in SMD water, and in ωB97M-V also in C-PCM and a vacuum, 5 runs (31 atoms): 645 to 829 s each on 8 vCPUs (AMD EPYC, Intel Xeon).", "def2-TZVPD single points in PySCF, in four functionals in SMD water, and in ωB97M-V also in C-PCM and a vacuum, 5 runs (3 to 20 atoms): 18 to 327 s each on 4 vCPUs (AMD EPYC)."]}